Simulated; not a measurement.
{"formula": "Rb2NaYF6", "space_group": "Fm-3m", "property": "lattice thermal conductivity", "of": {"temperature_K": 300}, "method": {"name": "harmonic phonons by finite displacements in r²SCAN", "program": "Our DFT code for the forces and phonopy 4.13 for the interpolation, with our own scripts for the force constants and sums", "known_error": "In our tests of r²SCAN, 11 of 136 crystals with a measured structure had an imaginary mode, and in 7 crystals whose lowest mode was at 20i to 73i cm⁻¹, VASP's lay within 9 cm⁻¹ of it."}, "notes": ["The remaining notes are on the crystal's structure and ground state.", "The gap of a halide in r²SCAN is typically 25 to 35% too narrow, by our tests."], "caution": "Some of these results are doubtful; see the notes after them.", "values": {"conductivity_W_per_m_K": null}, "structure": {"cell": {"a": 8.829}, "sites": [["Rb", "8c", 0.25, 0.25, 0.25], ["Na", "4a", 0, 0, 0], ["Y", "4b", 0.5, 0.5, 0.5], ["F", "24e", 0.2554, 0, 0]], "relaxed_in": "r²SCAN", "starting_structure": "a measured one from the Crystallography Open Database"}, "ground_state": {"method": "r²SCAN", "program": "our DFT code", "energy_above_hull_meV_per_atom": 3, "magnetic_order": "none"}, "notes_on_the_results": {"notes": ["No conductivity was calculated, since the Boltzmann equation needs every phonon to be real.", "There are imaginary modes at 4 of the 8 wavevectors that were calculated. The lowest calculated mode is 42i cm⁻¹ at Γ. It has 100% of its kinetic energy on F. F moves furthest. So the crystal would distort at 0 K, unless zero-point motion prevents it. Heat can make such a structure stable, which harmonic phonons can't show."]}, "run_times": {"this_property": ["Our DFT code, r²SCAN single point, 13 runs: from 10 s (10 atoms, 4×4×4 k-mesh) to 27 s (20 atoms, 32 k-points) on 4 vCPUs (AMD EPYC), summing to 4.5 min.", "Our DFT code, r²SCAN single point, 25 runs (40 atoms, 16 k-points): 12 to 30 s each on 16 vCPUs (AMD EPYC), summing to 7.4 min.", "Our DFT code, r²SCAN DFPT permittivity and Born charges with their ground state (10 atoms, 4×4×4 k-mesh, further k-points of its own for the field's response): 15 s on 4 vCPUs (Intel Xeon Platinum 8488C).", "phonopy, phonon spectrum and thermal properties from given force constants (10 atoms): 3 s on 4 vCPUs (AMD EPYC).", "phonopy, phonon density of states from given force constants (10 atoms): 4 s on 4 vCPUs (AMD EPYC).", "Together these used 2.3 vCPU-hours."]}}